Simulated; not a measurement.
{"formula": "CrBr3", "space_group": "R-3", "property": "lattice thermal conductivity", "of": {"temperature_K": 600}, "method": {"name": "the phonons' Boltzmann equation with three-phonon, four-phonon and isotope scattering but none by spins, and wave-like tunnelling between branches, on forces from r²SCAN+U+rVV10", "program": "The DFT code, phono3py 4.13 and FourPhonon 1.3, with our own scripts for the force constants", "known_error": "In our test of r²SCAN+rVV10 near 300 K on 14 crystals of layers or chains, and none of molecules, it was typically a factor of 1.4 from the measured value, and mostly too high. None of those was a metal or a magnet, or held hydrogen."}, "notes": ["The conductivity is a mean over directions, for the perfect lattice as it is at 0 K, whether or not that survives to this temperature.", "The force constants were fitted to the forces in 170 randomly displaced supercells, with Born charges found by perturbation theory with PBEsol+U, on the crystal as relaxed in that, with a U of 2.8 eV on Cr.", "Across weak bonds the value is the least sure: in three layered crystals, other random supercells moved it by 11 to 24%, and the ratio of the best direction to the worst by up to 37%.", "The forces are those of the ferromagnetic state that was calculated, at 0 K. Heat that the spins carry is left out, and so is their scattering of phonons. That scattering would lower the lattice's part, above all where the spins are disordered. In our test at 300 K, MnF₂, MnO and MnTe, and NiO and Fe₂O₃ with a U, came out at 0.7 to 1.4 times their measured conductivities, but Cr₂O₃ at 3.4 times.", "The strongest bonds set the cubic forces' share, which says little of a loosely held atom.", "The carriers' medians are weighted by the heat that each mode carries, and that of the free path needn't be the product of the other two. These medians follow whichever modes still carry the heat, so more scattering can raise them.", "The carriers' speed along a direction is only its part that way, and the figures that name no direction are of the mean.", "Branches are counted from the lowest at each wavevector.", "The phonons' mesh has 1,089 wavevectors, and a listed mode's share of the heat is that of all its equivalent wavevectors together. The modes nearest Γ also stand for the longer waves that the mesh misses, so their shares, and those of the lowest frequencies, depend on the mesh.", "Tunnelling between branches is in the conductivity, and is left out of the shares of the heat and of the medians.", "The heat capacity and the diffusivity too are the vibrations' alone.", "Wavevectors q are in the reciprocal axes of the conventional cell.", "The remaining notes are on the crystal's structure and ground state.", "In our tests on five chlorides and bromides, the gap in r²SCAN with a U was up to 1.5 eV too narrow.", "r²SCAN+U+rVV10 can choose the wrong magnetic order, or give one to a crystal that really has none."], "caution": "Some of these results are doubtful; see the notes after them.", "structure": {"cell": {"a": 6.34, "c": 18.343}, "sites": [["Cr", "6c", 0, 0, 0.1664], ["Br", "18f", -0.0184, 0.3159, 0.0883]], "relaxed_in": "r²SCAN+U+rVV10 (U = 1 eV on Cr)", "starting_structure": "a measured one from the Crystallography Open Database"}, "values": {"conductivity_W_per_m_K": 2.0, "conductivity_by_axis_W_per_m_K": {"a": 2.7, "b": 2.7, "c": 0.41}, "isotopically_pure_conductivity_W_per_m_K": 2.0, "conductivity_in_100_nm_grains_W_per_m_K": 1.6, "conductivity_by_axis_within_one_100_nm_grain_W_per_m_K": {"a": 2.2, "b": 2.2, "c": 0.34}, "frequency_below_which_heat_is_carried_in_100_nm_grains_cm-1": {"50%": 51, "90%": 117}, "percent_of_heat_by_the_lowest_three_branches_in_100_nm_grains": 69, "lattice_thermal_diffusivity_mm2_per_s": 1.3, "isochoric_heat_capacity_MJ_per_m3_K": 1.53, "heat_carriers": {"median_free_path_nm": 12, "median_speed_km_per_s": 1.8, "median_lifetime_ps": 6.3, "percent_of_heat_capacity_that_carries_half_the_heat": 2.7}, "heat_carriers_along_the_best_direction": {"median_speed_km_per_s": 1.5, "median_lifetime_ps": 6.0, "percent_of_heat_capacity_that_carries_half_the_heat": 1.9}, "heat_carriers_along_the_worst_direction": {"median_speed_km_per_s": 1.2, "median_lifetime_ps": 10, "percent_of_heat_capacity_that_carries_half_the_heat": 0.28}, "frequency_below_which_heat_is_carried_cm-1": {"50%": 44, "90%": 113}, "percent_of_heat_by_frequency_cm-1": {"0 to 20": 11, "20 to 40": 32, "40 to 60": 23, "60 to 80": 10, "80 to 100": 8, "100 to 120": 7, "120 to 140": 5, "over 140": 2}, "percent_of_heat_by_branch": {"1": 17, "2": 24, "3": 33, "4": 2, "5": 3, "6": 3, "7 to 24": 19}, "modes_that_carry_the_most_heat": [{"branch": 3, "at": "q = (1/11, 0, 0)", "equivalent_wavevectors": 6, "frequency_cm-1": 20, "speed_km_per_s": 3.6, "lifetime_ps": 30, "percent_of_heat": 4.1}, {"branch": 2, "at": "q = (1/11, 0, 0)", "equivalent_wavevectors": 6, "frequency_cm-1": 12, "speed_km_per_s": 2.2, "lifetime_ps": 66, "percent_of_heat": 3.3}, {"branch": 3, "at": "q = (1/11, 0, 1/3)", "equivalent_wavevectors": 6, "frequency_cm-1": 22, "speed_km_per_s": 3.3, "lifetime_ps": 18, "percent_of_heat": 1.9}, {"branch": 3, "at": "q = (0, 1/11, 1/3)", "equivalent_wavevectors": 6, "frequency_cm-1": 22, "speed_km_per_s": 3.3, "lifetime_ps": 16, "percent_of_heat": 1.8}, {"branch": 1, "at": "q = (1/11, 0, 1/3)", "equivalent_wavevectors": 6, "frequency_cm-1": 14, "speed_km_per_s": 2.0, "lifetime_ps": 35, "percent_of_heat": 1.4}, {"branch": 3, "at": "q = (1/11, 1/11, 0)", "equivalent_wavevectors": 6, "frequency_cm-1": 35, "speed_km_per_s": 3.4, "lifetime_ps": 14, "percent_of_heat": 1.3}, {"branch": 1, "at": "q = (0, 1/11, 1/3)", "equivalent_wavevectors": 6, "frequency_cm-1": 14, "speed_km_per_s": 2.0, "lifetime_ps": 29, "percent_of_heat": 1.2}, {"branch": 3, "at": "q = (2/11, −1/11, 1/3)", "equivalent_wavevectors": 6, "frequency_cm-1": 35, "speed_km_per_s": 3.3, "lifetime_ps": 13, "percent_of_heat": 1.1}], "heat_capacity_weighted_anharmonic_linewidth_percent_of_frequency": 2.1, "cubic_forces_at_classical_thermal_displacements_percent_of_harmonic": 24, "four_phonon_percent_of_heat_carrying_phonons_scattering": 14, "tunnelling_percent_of_conductivity": 6}, "ground_state": {"method": "r²SCAN+U+rVV10", "program": "dft", "energy_above_hull_meV_per_atom": 0, "magnetic_order": "ferromagnetic"}, "notes_on_the_results": {"notes": ["The conductivity would be 19% higher without four-phonon scattering, and 5% lower in the relaxation-time approximation.", "Our own correction for the longest sound waves, which phono3py's mesh samples poorly, gives 7% of the conductivity.", "The grains' walls are taken to scatter every phonon. The conductivity in grains includes 0.12 W/(m K) of tunnelling, which was calculated again with the walls' scattering added to the modes' widths. The values by axis within one grain include tunnelling.", "Tunnelling isn't calculated again for the mean values without four-phonon scattering and with one isotope of each element, but is held at 0.12 W/(m K).", "By the fitted force constants, the lowest optical mode at Γ is 73 cm⁻¹, with 100% of its kinetic energy on Br; and the lowest mode of the waves that double the cell, at q = (0, 0, 3/2), is 21 cm⁻¹, moving the atoms mostly perpendicular to c, with 81% of its kinetic energy on Br and 19% on Cr. Under 40 cm⁻¹ the fit can be off by tens of cm⁻¹, and can hide a weak instability. A mode can be low because its atoms are heavy, so these shares needn't show which atom is held most loosely.", "A separate calculation of its harmonic spectrum, by frozen waves, found no imaginary mode at its own wavevectors."]}, "run_times": {"this_property": ["Drawing of randomly displaced supercells: 1 s on 4 vCPUs (AMD EPYC).", "r²SCAN+U+rVV10 single point, 164 runs (spin-polarised): from 6 s (40 atoms, 2 k-points) to 25 s (40 atoms, 2×2×2 k-mesh) on 16 vCPUs, summing to 31 min.", "r²SCAN+U+rVV10 single point, 10 runs (24 atoms, 4 k-points, spin-polarised): 13 to 16 s each on 4 vCPUs (AMD EPYC), summing to 2.5 min.", "PBEsol+U single point (8 atoms, 50 k-points, spin-polarised): 6 s on 4 vCPUs (AMD EPYC).", "PBEsol+U relaxation (8 atoms, 50 k-points, spin-polarised, 7 steps): 10 s on 4 vCPUs (AMD EPYC).", "PBEsol+U relaxation (8 atoms, 196 k-points, spin-polarised, 2 steps): 5 s on 16 vCPUs (AMD EPYC).", "PBEsol+U single point with band energies (8 atoms, 196 k-points, bands at 66 k-points, spin-polarised): 22 s on 16 vCPUs (Intel Xeon).", "PBEsol+U single point with band energies, 2 runs (8 atoms, 196 k-points, spin-polarised): 14 s (bands at 45 k-points) and 17 s (bands at 43 k-points) on 4 vCPUs (AMD EPYC).", "PBEsol+U DFPT permittivity and Born charges with their ground state (8 atoms, 81 k-points, 200-point k-mesh for the field's response in a reduced basis, 600-point k-mesh for the sum of the electric susceptibility, spin-polarised): 88 s on 16 vCPUs (AMD EPYC).", "phono3py and FourPhonon, phonon Boltzmann transport with three-phonon scattering and randomly sampled four-phonon processes, after a fit of force constants to given forces (8 atoms, 1,089 three-phonon q-points): 2.0 min on 16 vCPUs (Intel Xeon).", "Together these used 9.5 vCPU-hours."]}}